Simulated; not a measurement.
{"material": "amorphous SiO₂/largely crystalline HfO₂ with an oxide layer of 50% Be and 50% Nb, at 10.9×10¹⁴ cations/cm²", "family": "thinner and thicker dipole layers between amorphous silica and largely crystalline hafnia", "design": {"dopant": "Nb", "codopant": "Be", "share": 50, "cations": 12}, "added_cations_1e14_per_cm2": {"Be": 5.44, "Nb": 5.44}, "method": "Learned potentials made this structure. NEP89 quenched the two films, and PET-MAD relaxed them, and then, with every mass set to 25 u, melted the middle of the stack at 5000 K, held it at 3200 K for 4.5 ps, cooled it to 1400 K in 9 ps and then to 100 K, and relaxed it. r²SCAN at 500 eV (PAW, Γ point, dipole correction) then relaxed it for up to 12 steps, towards 0.12 eV/Å. Atoms tagged 0 stayed where the potentials put them, and those tagged 2 moved as one body. The undoped stacks' and crystalline oxides' values were calculated beforehand in the DFT code, with the same PAW files. A threshold shift is the vacuum step of a blank, which is the same stack with a layer of HfO₂, less this stack's. The blank's layer has as many cations as this one. What HSE06 adds to the blank is taken from a blank with eight. No cell was tested for whether bonds still join the silica to the hafnia.", "check_against_measurements": "At this dose the method failed its check. With La, Al and Y, mean shifts from the blank were 0.37 V off, where predicting no shift gives 0.29, though the three came out in the measured order. From the stack with no layer, which wasn't the check's zero, they were 0.20 V off. The measured values were interpolated or scaled from other doses, and the other elements and quantities are unchecked at this one. No measured shift was compared for Be. No measured shift was compared for Nb.", "limits": "There is no silicon channel, gate metal or fixed charge, and the layer was put at the interface by hand. The potentials have no explicit long-range electrostatics. PET-MAD's energies favour large dipoles more than r²SCAN's do, so it probably exaggerates differences between layers. The slab's free faces can set its gap. The melt's height is fixed by an assumed volume for each oxide, which the added thickness mostly repeats.", "note": "This is one small glass. Its step scatters from glass to glass by 0.6 to 1.2 V, depending on the layer, so only the mean of many is a prediction. A state's shares are as the DFT code divides it among the atoms, and another division would give other shares.", "zero_of_the_shifts": "The blank only adds HfO₂ to HfO₂, which should shift nothing, yet its vacuum step lies 0.41 ± 0.05 V from that of the stack with no layer, for an unknown cause. So the zero of these shifts is unsure by about that much, and those from the blank were mostly more negative than the measured ones. This layer's mean shift is negative from the blank and positive from the stack with no layer, so the calculation doesn't show which way it moves a threshold.", "threshold_shift_of_all_cells_V": {"mean": -0.128, "standard_error": 0.07, "cells": 126, "mean_from_the_stack_with_no_layer": 0.292}, "r2SCAN": {"vacuum_step_hafnia_less_silica_eV": -1.744, "slab_gap_eV": 3.217, "highest_filled_state_shares": {"O": 0.95, "Si": 0.0, "Hf": 0.05, "Be": 0.0, "Nb": 0.0}, "lowest_empty_state_shares": {"O": 0.33, "Si": 0.01, "Hf": 0.06, "Be": 0.01, "Nb": 0.6}, "threshold_shift_V": 0.088, "largest_force_left_eV_per_angstrom": 0.366, "dopants": {"Be": {"effective_coordination_number": 3.16, "oxygen_bond_angstrom": 1.586, "share_of_its_oxygens_on_Si": 0.4, "share_of_its_oxygens_on_Hf": 0.7}, "Nb": {"effective_coordination_number": 4.77, "oxygen_bond_angstrom": 1.931, "share_of_its_oxygens_on_Si": 0.25, "share_of_its_oxygens_on_Hf": 0.68}}, "Si_O_Si_bridges": 39, "oxygens_on_one_Si": 18, "O_O_bonds": 0}, "structure_from_the_learned_potentials": {"cell_angstrom": [10.5, 10.5, 30.0], "elements": "O O O O O O O O Si O Si O O O Si O Si O O Si O Si O O Si Si Si O O O Si O O O Si O Si O O O Si O O O O O O O O Si Si Si Si O Si O O O O Si O O Si O Si O Si O O O Si Si Hf O O Hf Hf O O O O Hf O O O O O Hf O Hf O O O O Hf O O Hf O Hf O Hf O O O O O O Hf O O O O Hf Hf Hf O Hf O O Hf O O O Hf O Hf O O O Hf Hf O O Hf O Hf O O O Hf O Hf O Be O Be O O O O O Nb Be O Nb O Nb Nb Be Be O O O Nb O O Nb O O Be O O O O O O", "tags": "001010101101101100101000000111100101010101101000101000101111001110101011212122221212212111121121211212122211222212112122112122122122112111121211111111111111111111111111111111111", "positions_angstrom": [[5.346, 7.885, 5.647], [6.791, 5.822, 6.048], [6.115, 0.53, 10.3], [0.037, 2.566, 6.863], [6.19, 6.356, 11.866], [3.437, 4.273, 8.282], [8.622, 5.863, 12.562], [1.665, 0.792, 5.895], [3.725, 8.957, 11.318], [5.029, 8.551, 12.216], [1.586, 2.216, 6.657], [7.467, 4.798, 10.256], [2.369, 8.642, 12.247], [2.336, 8.826, 7.394], [7.593, 0.57, 9.684], [1.96, 3.005, 10.436], [7.77, 0.373, 6.496], [4.191, 5.452, 6.024], [6.787, 4.005, 12.736], [1.474, 7.513, 7.87], [8.396, 4.254, 16.675], [8.383, 5.905, 6.317], [7.542, 0.557, 8.091], [5.347, 9.317, 7.844], [9.937, 8.491, 6.107], [5.214, 8.133, 8.958], [2.143, 9.734, 6.032], [2.575, 3.847, 13.252], [7.66, 8.324, 12.349], [3.853, 8.186, 9.892], [9.373, 0.721, 11.193], [5.153, 6.782, 8.043], [8.458, 3.424, 8.183], [4.842, 1.974, 12.166], [2.932, 2.97, 9.097], [3.659, 0.023, 10.933], [5.375, 6.476, 6.446], [8.663, 6.848, 17.06], [8.534, 5.994, 7.942], [1.48, 5.479, 11.388], [9.028, 3.075, 6.685], [0.138, 2.822, 12.61], [9.999, 5.083, 9.754], [8.937, 9.77, 6.197], [10.092, 7.389, 11.165], [9.098, 7.178, 5.571], [3.725, 9.862, 5.591], [1.899, 6.135, 7.09], [0.443, 0.921, 10.856], [8.52, 4.809, 9.053], [8.982, 7.474, 12.365], [2.922, 4.879, 6.851], [5.168, 9.394, 6.215], [10.449, 7.977, 7.562], [9.353, 8.22, 17.62], [0.84, 8.941, 5.328], [6.481, 8.19, 9.897], [8.675, 9.996, 10.353], [8.391, 1.827, 10.442], [1.264, 2.105, 11.625], [6.382, 10.398, 5.782], [2.355, 1.893, 8.044], [0.446, 6.232, 10.39], [4.312, 2.304, 9.641], [9.73, 1.983, 13.72], [8.192, 1.866, 5.988], [4.733, 1.211, 10.742], [2.261, 3.598, 6.059], [1.424, 7.063, 9.409], [8.988, 4.465, 5.833], [2.257, 5.32, 12.771], [7.32, 5.208, 11.811], [3.989, 2.431, 24.247], [3.365, 8.609, 17.377], [2.7, 4.184, 24.617], [2.089, 7.093, 16.921], [1.324, 4.183, 23.147], [0.202, 9.434, 22.85], [7.981, 5.927, 22.656], [7.976, 9.428, 22.656], [2.663, 2.778, 15.727], [3.986, 9.431, 24.247], [6.377, 2.422, 19.156], [5.455, 5.932, 22.849], [5.14, 7.682, 24.668], [7.097, 4.22, 20.934], [2.728, 9.432, 22.664], [7.016, 3.76, 15.121], [0.493, 5.874, 16.453], [2.666, 3.942, 17.317], [9.639, 2.765, 19.933], [7.946, 7.68, 24.608], [7.189, 0.583, 21.095], [7.043, 5.819, 18.871], [1.323, 7.684, 23.148], [6.183, 9.865, 19.287], [2.695, 0.682, 24.618], [10.117, 0.735, 16.896], [4.116, 7.501, 20.17], [3.992, 5.931, 24.245], [1.256, 0.897, 20.985], [6.575, 4.183, 23.142], [1.0, 0.542, 18.326], [10.386, 7.684, 24.672], [5.142, 4.182, 24.669], [2.698, 7.684, 24.62], [3.143, 10.086, 19.528], [1.52, 4.27, 20.917], [9.234, 9.431, 24.239], [2.731, 5.935, 22.663], [0.204, 2.434, 22.851], [5.45, 9.434, 22.852], [3.785, 0.45, 14.73], [9.236, 2.433, 24.24], [7.892, 2.362, 20.557], [6.49, 0.966, 17.606], [5.138, 0.683, 24.671], [5.724, 4.325, 19.132], [7.944, 0.684, 24.604], [10.384, 0.683, 24.668], [5.209, 6.892, 13.556], [5.874, 5.606, 15.11], [7.947, 4.185, 24.617], [8.097, 8.442, 18.653], [6.567, 0.684, 23.139], [7.978, 2.441, 22.656], [1.188, 9.721, 19.943], [0.207, 5.935, 22.856], [10.389, 4.181, 24.67], [4.313, 4.701, 20.344], [1.321, 0.683, 23.146], [9.236, 5.931, 24.242], [9.192, 0.72, 12.812], [2.328, 5.801, 18.516], [6.57, 7.683, 23.138], [1.377, 7.619, 20.746], [2.796, 5.936, 20.525], [6.424, 2.41, 16.345], [3.22, 5.752, 16.034], [2.73, 2.43, 22.665], [8.081, 6.146, 20.605], [5.452, 2.434, 22.851], [1.101, 2.612, 19.9], [9.567, 10.103, 20.108], [4.742, 5.452, 16.186], [3.662, 6.094, 12.82], [7.165, 7.162, 17.965], [9.644, 9.37, 16.558], [0.649, 3.6, 17.912], [6.82, 7.695, 20.993], [4.391, 0.494, 17.556], [4.738, 4.422, 17.392], [1.24, 8.043, 13.66], [5.651, 3.032, 12.819], [0.293, 8.032, 18.46], [9.778, 5.048, 17.545], [1.321, 6.205, 13.804], [7.953, 9.345, 20.504], [4.676, 8.74, 18.964], [6.457, 8.044, 11.403], [0.012, 7.191, 19.948], [9.309, 7.714, 20.847], [5.683, 7.667, 17.771], [9.778, 5.739, 19.397], [4.472, 9.709, 15.922], [2.253, 1.41, 12.723], [4.466, 8.158, 14.901], [3.374, 2.253, 14.049], [1.657, 8.488, 15.365], [9.902, 8.172, 13.564], [3.262, 0.876, 18.565], [6.253, 10.049, 16.091], [8.467, 1.103, 17.822], [10.475, 1.42, 15.063], [8.527, 2.886, 14.266], [2.883, 2.446, 18.73], [5.098, 3.092, 14.275]]}, "structure_after_r2SCAN": {"cell_angstrom": [10.5, 10.5, 30.0], "elements": "O O O O O O O O Si O Si O O O Si O Si O O Si O Si O O Si Si Si O O O Si O O O Si O Si O O O Si O O O O O O O O Si Si Si Si O Si O O O O Si O O Si O Si O Si O O O Si Si Hf O O Hf Hf O O O O Hf O O O O O Hf O Hf O O O O Hf O O Hf O Hf O Hf O O O O O O Hf O O O O Hf Hf Hf O Hf O O Hf O O O Hf O Hf O O O Hf Hf O O Hf O Hf O O O Hf O Hf O Be O Be O O O O O Nb Be O Nb O Nb Nb Be Be O O O Nb O O Nb O O Be O O O O O O", "tags": "001010101101101100101000000111100101010101101000101000101111001110101011212122221212212111121121211212122211222212112122112122122122112111121211111111111111111111111111111111111", "positions_angstrom": [[5.346, 7.885, 5.647], [6.791, 5.822, 6.048], [6.147, 0.546, 10.297], [0.037, 2.566, 6.863], [6.02, 6.299, 11.891], [3.437, 4.273, 8.282], [8.507, 5.918, 12.602], [1.665, 0.792, 5.895], [3.638, 9.044, 11.219], [4.974, 8.67, 12.111], [1.586, 2.216, 6.657], [7.44, 4.885, 10.228], [2.245, 8.768, 12.058], [2.336, 8.826, 7.394], [7.628, 0.603, 9.687], [1.98, 3.054, 10.42], [7.77, 0.373, 6.496], [4.191, 5.452, 6.024], [6.889, 3.961, 12.666], [1.474, 7.513, 7.87], [8.613, 4.778, 16.49], [8.383, 5.905, 6.317], [7.542, 0.557, 8.091], [5.347, 9.317, 7.844], [9.937, 8.491, 6.107], [5.214, 8.133, 8.958], [2.143, 9.734, 6.032], [2.913, 4.047, 13.145], [7.593, 8.324, 12.367], [3.832, 8.213, 9.841], [9.408, 0.82, 11.212], [5.153, 6.782, 8.043], [8.458, 3.424, 8.183], [4.926, 1.938, 12.182], [2.932, 2.97, 9.097], [3.632, 0.107, 10.83], [5.375, 6.476, 6.446], [8.893, 7.354, 16.992], [8.534, 5.994, 7.942], [1.592, 5.517, 11.313], [9.028, 3.075, 6.685], [0.229, 3.006, 12.563], [9.99, 5.084, 9.783], [8.937, 9.77, 6.197], [10.112, 7.347, 11.257], [9.098, 7.178, 5.571], [3.725, 9.862, 5.591], [1.899, 6.135, 7.09], [0.488, 0.992, 10.906], [8.52, 4.809, 9.053], [8.95, 7.504, 12.416], [2.922, 4.879, 6.851], [5.168, 9.394, 6.215], [10.449, 7.977, 7.562], [9.579, 8.712, 17.566], [0.84, 8.941, 5.328], [6.488, 8.19, 9.889], [8.706, 10.059, 10.419], [8.418, 1.885, 10.414], [1.33, 2.187, 11.635], [6.382, 10.398, 5.782], [2.355, 1.893, 8.044], [0.457, 6.231, 10.398], [4.339, 2.358, 9.647], [9.85, 2.176, 13.695], [8.192, 1.866, 5.988], [4.767, 1.249, 10.723], [2.261, 3.598, 6.059], [1.385, 7.101, 9.412], [8.988, 4.465, 5.833], [2.226, 5.417, 12.78], [7.246, 5.252, 11.786], [4.277, 3.055, 24.184], [3.518, 9.11, 17.327], [2.988, 4.808, 24.554], [2.301, 7.578, 16.881], [1.611, 4.807, 23.084], [0.489, 10.057, 22.788], [8.269, 6.55, 22.594], [8.263, 10.052, 22.593], [2.826, 3.172, 15.676], [4.273, 10.055, 24.185], [6.626, 2.997, 19.151], [5.742, 6.556, 22.786], [5.428, 8.305, 24.605], [7.347, 4.852, 20.859], [3.015, 10.055, 22.602], [7.163, 4.083, 14.998], [0.731, 6.284, 16.415], [2.776, 4.409, 17.213], [9.898, 3.302, 19.913], [8.233, 8.304, 24.546], [7.486, 1.2, 21.049], [7.096, 6.502, 18.791], [1.61, 8.308, 23.086], [6.453, 10.442, 19.333], [2.982, 1.305, 24.556], [10.367, 1.214, 16.849], [4.384, 8.053, 20.027], [4.279, 6.555, 24.182], [1.493, 1.46, 20.919], [6.862, 4.806, 23.079], [1.272, 0.963, 18.23], [10.674, 8.308, 24.609], [5.429, 4.806, 24.607], [2.985, 8.308, 24.557], [3.364, 10.632, 19.532], [1.758, 4.87, 20.875], [9.522, 10.055, 24.177], [3.019, 6.559, 22.601], [0.491, 3.057, 22.788], [5.738, 10.057, 22.789], [3.86, 0.675, 14.908], [9.524, 3.056, 24.178], [8.142, 2.983, 20.518], [6.731, 1.535, 17.598], [5.425, 1.306, 24.609], [5.912, 4.878, 19.073], [8.232, 1.308, 24.542], [10.672, 1.306, 24.606], [5.152, 7.108, 13.502], [5.927, 5.826, 14.984], [8.235, 4.808, 24.555], [8.318, 8.978, 18.588], [6.855, 1.307, 23.077], [8.266, 3.064, 22.594], [1.376, 10.263, 19.899], [0.494, 6.558, 22.793], [10.676, 4.804, 24.608], [4.557, 5.258, 20.339], [1.608, 1.307, 23.084], [9.523, 6.554, 24.18], [9.252, 0.904, 12.833], [2.536, 6.282, 18.476], [6.858, 8.307, 23.076], [1.614, 8.178, 20.675], [3.038, 6.497, 20.443], [6.541, 3.092, 16.501], [3.384, 6.197, 15.962], [3.017, 3.053, 22.602], [8.263, 6.752, 20.505], [5.739, 3.057, 22.788], [1.358, 3.202, 19.882], [9.804, 10.676, 19.992], [4.865, 5.777, 16.114], [3.324, 6.626, 13.061], [7.28, 7.835, 17.896], [9.897, 9.858, 16.509], [0.826, 4.079, 17.895], [7.057, 8.326, 20.946], [4.7, 0.881, 17.639], [4.836, 4.921, 17.411], [1.252, 7.95, 13.483], [5.819, 2.931, 12.833], [0.514, 8.503, 18.399], [9.936, 5.55, 17.453], [1.035, 6.076, 13.71], [8.193, 9.938, 20.449], [4.868, 9.432, 18.952], [6.418, 8.198, 11.377], [0.23, 7.716, 19.886], [9.551, 8.287, 20.779], [5.903, 8.549, 17.538], [9.924, 6.263, 19.331], [4.888, 10.009, 15.965], [2.334, 1.574, 12.763], [4.993, 8.546, 14.874], [3.508, 2.398, 14.07], [1.852, 8.54, 15.08], [9.896, 8.215, 13.576], [3.48, 1.386, 18.506], [6.572, 10.746, 15.988], [8.709, 1.631, 17.741], [10.746, 1.719, 14.974], [8.645, 3.01, 14.328], [3.087, 2.94, 18.658], [5.302, 3.083, 14.283]]}, "run_times": ["melt and quench of 2 cells with the learned potential PET-MAD, 64 runs (177 atoms): 2,100 to 5,420 s each on 4 vCPUs (AMD EPYC, Intel Xeon).", "r²SCAN relaxation, 127 runs (177 atoms): 115 to 738 s each on 16 vCPUs (AMD EPYC, Intel Xeon).", "HSE06 single point, 4 runs (177 atoms): 435 to 541 s each on 16 vCPUs (AMD EPYC)."]}